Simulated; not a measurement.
{"formula": "YbBO3", "space_group": "R-3c", "property": "Bader charges", "method": {"name": "r²SCAN, with Bader's analysis of the density", "program": "our DFT code", "known_error": "In our tests on over 100 crystals, our DFT code's and VASP's mean charges of an element differed by 0.01 e in the median, and by about 0.3 e at most, in perchlorates, where our DFT code's match a calculation with all the electrons."}, "notes": ["A Bader charge is not an oxidation state: in a salt it's usually smaller, and in an alloy it also counts how the atoms share the space.", "Our own script averages the atoms' charges, and gives any maximum of the density on a bond between two like atoms of a non-metal or metalloid to those atoms.", "The values leave out spin–orbit coupling.", "The remaining notes are on the crystal's structure and ground state.", "The measured crystal that matches it was made under high pressure, and may be only metastable at normal pressure.", "A real form can lie above another if it is made at high pressure or temperature. DFT can also misrank two forms, as r²SCAN puts rutile above anatase, and hcp Co above bcc.", "r²SCAN binds trivalent Yb too weakly, by about 0.6 eV for each Yb atom beyond its usual error, and divalent YbCl₂ by 0.4, in our tests against measurement. It also puts Yb's filled 4f levels too high, which narrows the gap of a compound of divalent Yb or closes it.", "Beside the open 4f shell of trivalent Ce, Eu or Yb, the gap in r²SCAN usually opens at the 4f levels, and was 4 to 8 times too narrow in our tests on five oxides.", "r²SCAN can choose the wrong magnetic order, or give one to a crystal that really has none."], "caution": "The crystal's structure or ground state is in some doubt; see the notes after the results.", "structure": {"cell": {"a": 4.924, "c": 16.302}, "sites": [["Yb", "6b", 0, 0, 0], ["B", "6a", 0, 0, 0.25], ["O", "18e", 0.2798, 0, 0.25]], "relaxed_in": "r²SCAN", "starting_structure": "a measured one from the Crystallography Open Database"}, "values": {"mean_charges_e": {"Yb": 2.25, "B": 2.42, "O": -1.55}, "mean_basin_volumes_Å3": {"Yb": 12.3, "B": 1.6, "O": 14.4}}, "ground_state": {"method": "r²SCAN", "program": "our DFT code", "energy_above_hull_meV_per_atom": 35, "magnetic_order": "ferromagnetic", "kind_of_order_is_decided_in_this_method": false}, "notes_on_the_results": {"notes": ["The remaining notes are on the crystal's structure and ground state.", "The crystal lies 35 meV per atom above another structure of this formula, one built by analogy with a form of ErBO₃, in space group C2/c.", "The magnetic order is undecided, since the lowest states are too close to rank with confidence.", "A distortion to a lower symmetry strains the crystal by up to 0.8% and shifts atoms by up to 0.02 Å, which is averaged out in the structure that is given."]}, "run_times": {"this_property": ["Our DFT code, r²SCAN single point with Bader charges (10 atoms, 320 k-points, spin-polarised): 88 s on 16 vCPUs (AMD EPYC)."]}}